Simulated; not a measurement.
{"formula": "RhPt8", "space_group": "I4/mmm", "property": "optical response and colour of a metal", "method": {"name": "r²SCAN", "program": "dft", "known_error": "In our tests on 21 metals, its reflectance near 633 nm missed the measured one by 4 percentage points in the median, but by 19 to 28 in copper, TiN and AuAl₂, and in an earlier test by 38 in VN."}, "notes": ["The spectrum is that of independent particles, without local fields or spin–orbit coupling. The free electrons' damping isn't calculated, but taken as 0.1 eV. The transitions between bands are smeared by 0.1 eV, and their lifetimes, which would smooth peaks and dips, are left out.", "A reflectance is a flat surface's at normal incidence, and the colour is that of its mirror reflection in daylight. They and ε are means over polarisations. The film is free-standing and has that mean ε, and the sunlight is AM1.5G. The sphere is far smaller than the wavelength, and a value for a range is a mean over photon energy.", "These are the figures of the magnetic order that is given, and can change much with that order. The plasma energy and colour can be far off if the moments are false.", "The lowest plasmon is taken as the first energy at which ε₁ rises through zero with an ε₂ under 2, or under 5 if that zero is sharp.", "The remaining notes are on the crystal's structure and ground state.", "r²SCAN can give a metal moments that are too large, or that the real one lacks, and can choose the wrong order."], "caution": "The crystal's structure or ground state is in some doubt; see the notes after the results.", "structure": {"cell": {"a": 8.348, "c": 3.93}, "sites": [["Rh", "2a", 0, 0, 0], ["Pt", "8h", 0.3352, 0.3352, 0], ["Pt", "8i", 0.3313, 0, 0]], "relaxed_in": "r²SCAN", "starting_structure": "a calculated one from the Alexandria database"}, "values": {"unscreened_plasma_energy_of_free_electrons_eV": 7.34, "least_unscreened_plasma_energy_over_polarisations_eV": 7.28, "polarisation_of_plasmon_and_onset": "none, as they are those of the mean ε", "lowest_plasmon_eV": null, "interband_onset_eV": null, "reflectance_percent": {"450 nm": 70, "550 nm": 75, "633 nm": 76, "650 nm": 76}, "permittivity_at_633_nm": {"ε1": -22, "ε2": 25}, "interband_ε2": {"0.5 eV": 102, "0.75 eV": 64, "1 eV": 50, "1.25 eV": 38, "1.5 eV": 33, "2 eV": 24, "3 eV": 12, "5 eV": 4.5}, "plasmonic_quality_−ε1/ε2_at_633_nm": 0.87, "colour_CIELAB": {"L*": 89, "a*": -1, "b*": 4, "C*": 4}, "sunlight_absorbed_by_an_opaque_piece_percent": 22, "daylight_through_a_10_nm_film_percent": 16, "width_of_hyperbolic_range_eV": 0.0, "absorption_of_a_small_sphere_in_water_um2_per_um3": {"400 to 700 nm": 11, "700 to 1350 nm": 2.2}, "mean_interband_ε2_from_800_to_2500_nm": 53}, "ground_state": {"method": "r²SCAN", "program": "dft", "energy_above_hull_meV_per_atom": 0, "magnetic_order": "ferromagnetic"}, "notes_on_the_results": {"notes": ["The free electrons' plasma energy is 7.34 eV (7.3 across c and 7.5 along c). The mean ε₁ first rises through zero at 6.37 eV, but with an ε₂ of 3.2 that is too damped to count as a plasmon. With such a loss a zero counts only if its width is under a fifth of its energy, and this one's width is 2.51 eV. The mean ε has no plasmon up to 24 eV.", "The mean ε₂ of the transitions between bands is already over 1 at 0.3 eV, the lowest energy that is looked at, so no onset is given.", "The absorption of a small sphere of it in water has no strong, clear peak between 0.5 and 5 eV, but rises to 116 μm² per μm³ by 5 eV. The sphere's plasmon needs ε₁ near −3.5 and a small ε₂.", "The remaining notes are on the crystal's structure and ground state.", "The ground state leaves out spin–orbit coupling, which is strong on Rh, and can change or remove the moments, and with them the order and any gap."]}, "run_times": {"this_property": ["r²SCAN single point with independent-particle optics (9 atoms, 648 k-points, 173 bands, k·p interpolation between the k-points, spin-polarised): 5.4 min on 4 vCPUs (AMD EPYC)."]}}